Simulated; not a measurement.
{"formula": "U2Ti3Si4", "space_group": "P2_1/c", "property": "relaxed structure and formation energy", "method": {"name": "r²SCAN", "program": "dft", "known_error": "On compounds of Pa to Cm in our tests, with or without rVV10, it missed over 50 measured formation enthalpies by 0.07 to 0.08 eV per atom and 147 volumes by 2.2% on average."}, "notes": ["The values with spin–orbit coupling rest on a further run, with no atom moved and the spins started along c. All the others leave it out. With Pa to Cm we haven't tested the coupling's effect on the formation energy, which can differ much between functionals.", "The hull is built from a list of measured and predicted phases of these elements, in the same method. Most of those were relaxed by a learned potential and then loosely by DFT, which in a few left the potential's cell as it was.", "In our tests the cohesive energies of 22 transition metals missed by 0.4 eV per atom on average, and a compound carries its elements' errors in proportion.", "In our tests the cohesive energies of Th to Cm missed by up to 1 eV per atom.", "The states at the Fermi level are averaged over about 0.1 eV.", "A label such as Ti1 counts that element's sites, in the structure's order.", "Our list of phases has no other structure of this formula, so none was compared.", "A partly filled 5f shell has several states in r²SCAN, and a calculation can end in one that is up to 0.1 eV per atom above the lowest, with another gap and another ranking of the magnetic orders. In our tests, r²SCAN's volumes for metals with moments on uranium ran from 4% too small to 7% too large.", "The moments on uranium are the spins alone, without the orbital moment, which opposes the spin and is usually as large or larger. The real moments on uranium, and their order, may be quite different, and in many such metals they vanish.", "Uranium has no stable isotope, so this crystal is radioactive.", "DFT can miss strong correlation in the 5f bands of uranium, so the real states at the Fermi level may be quite different.", "r²SCAN can give a metal moments that are too large, or that the real one lacks, and can choose the wrong order."], "caution": "Some of these results are doubtful; see the notes after them.", "structure": {"cell": {"a": 6.994, "b": 6.964, "c": 6.937, "beta": 109.69}, "sites": [["U", "4e", 0.323, 0.1567, 0.4406], ["Ti", "2a", 0, 0, 0], ["Ti", "4e", 0.2469, 0.6737, 0.249], ["Si", "4e", 0.0089, 0.1305, 0.634], ["Si", "4e", 0.4139, 0.5412, 0.6238]], "relaxed_in": "r²SCAN", "before_relaxation": {"source": "a calculated one from the Materials Project", "left_out_as_compressed": true, "compared_with": "the relaxed cell, which is over 3% larger"}}, "values": {"formation_energy_eV_per_atom": -0.65, "energy_above_hull_meV_per_atom": 0, "cohesive_energy_eV_per_atom": 5.5, "band_gap_eV": 0.0, "states_at_fermi_level_per_eV_per_atom": 0.81, "unenhanced_sommerfeld_coefficient_mJ_per_K2_per_mol_of_atoms": 1.92, "density_g_per_cm3": 7.64, "volume_Å3_per_atom": 17.67, "magnetic_order": "ferrimagnetic", "kind_of_order_is_decided_in_this_method": false, "net_moment_μB_per_formula_unit": 0.48, "formation_energy_with_spin_orbit_eV_per_atom": -0.666, "band_gap_with_spin_orbit_eV": 0.0, "states_at_fermi_level_with_spin_orbit_per_eV_per_atom": 0.94, "dimensions_of_bonding": 3, "is_polar": false, "nearest_neighbours_Å": {"Si–Si": 2.48, "Ti–Si": 2.59, "U–Si": 2.84}, "neighbours": {"U": "7 Si at 2.84 to 3.07 Å, 3 U (1 at 3.19 and 2 at 3.70 Å) and 8 Ti at 3.27 to 3.81 Å", "Ti1": "6 Si (2 at 2.72, 2 at 2.73 and 2 at 2.74 Å), 4 Ti (2 at 3.02 and 2 at 3.08 Å) and 4 U (2 at 3.31 and 2 at 3.41 Å)", "Ti2": "6 Si at 2.59 to 2.69 Å, 2 Ti at 3.02 and 3.08 Å and 6 U at 3.27 to 3.81 Å [2 more Ti at 3.63 Å]", "Si1": "1 Si at 2.57 Å, 5 Ti at 2.59 to 2.73 Å and 3 U (1 at 2.90, 1 at 2.94 and 1 at 2.97 Å)", "Si2": "1 Si at 2.48 Å, 4 Ti at 2.60 to 2.74 Å and 4 U at 2.84 to 3.07 Å"}, "lowest_mixture_of_other_formulas": [{"formula": "TiSi", "space_group": "Pnma", "share_of_atoms": 0.667, "formation_energy_eV_per_atom": -0.796, "structure_is_from": "the Materials Project"}, {"formula": "U2Si", "space_group": "C2/c", "share_of_atoms": 0.333, "formation_energy_eV_per_atom": -0.344, "structure_is_from": "our own calculations"}], "energy_above_that_mixture_meV_per_atom": -5}, "measured": ["Measured: volume 17.27 Å³/atom (diffraction)."], "notes_on_the_results": {"notes": ["DFT reaches this structure both by itself and after a learned potential has taken the relaxation's first steps. No distortion of lower symmetry was looked for, except any that an order of spins or orbitals brings, so the crystal may be unstable against one.", "The formation energy is relative to α-U, ω-Ti (lower in r²SCAN than its usual form) and diamond Si.", "The relaxed crystal is itself among the listed phases, one from the Materials Project, and the Materials Project or the COD lists a sample in its space group.", "The magnetic order is undecided, since the lowest states are too close to rank with confidence.", "Against the structure on which the magnetic orders were first compared, the lowest one's relaxation shifts atoms by up to 0.06 Å."]}, "run_times": {"relaxation_and_ground_state": ["r²SCAN single point, 2 runs (18 atoms, 36 k-points, spin-polarised): 1.8 to 1.9 min each on 4 vCPUs (AMD EPYC).", "r²SCAN single point, 21 runs: from 20 s (18 atoms, 144 k-points, light settings) to 33 min (36 atoms, 72 k-points, spin-polarised, light settings) on 16 vCPUs, summing to 1.9 h.", "r²SCAN single point (72 atoms, 45 k-points, spin-polarised, light settings): 53 min on 32 vCPUs (AMD EPYC).", "r²SCAN relaxation, 2 runs (18 atoms, spin-polarised): 3.1 min (48 k-points, 7 steps) and 6.0 min (150 k-points, 6 steps) on 16 vCPUs (AMD EPYC).", "r²SCAN relaxation (18 atoms, 128 k-points, spin-polarised, 7 steps): 23 min on 32 vCPUs (AMD EPYC).", "r²SCAN single point, with its SCF unconverged (72 atoms, 45 k-points, spin-polarised, light settings): 17 min on 16 vCPUs (AMD EPYC).", "r²SCAN relaxation, with its SCF unconverged (18 atoms, 128 k-points, spin-polarised, 2 steps): 8.9 min on 16 vCPUs (AMD EPYC).", "r²SCAN single point with band energies (18 atoms, 280 k-points, bands at 222 k-points, spin-polarised): 8.0 min on 16 vCPUs (AMD EPYC).", "r²SCAN single point with density of states (18 atoms, 72 k-points, 576-point k-mesh for the density of states, spin-polarised): 3.8 min on 16 vCPUs (AMD EPYC).", "r²SCAN+SOC single point with density of states (18 atoms, 72 k-points, 576-point k-mesh for the density of states): 1.7 h on 16 vCPUs (AMD EPYC).", "Together these used 111 vCPU-hours."]}}